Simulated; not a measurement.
{"formula": "CaMg2Bi2", "space_group": "P-3m1", "property": "relaxed structure and ground state", "method": {"name": "OFR2", "program": "VASP 6.6.1", "in_general": "The crystal is relaxed with density functional theory in VASP, a plane-wave PAW code, using OFR2, a meta-GGA functional that takes the density's Laplacian in place of the orbitals' kinetic energy, with spin. DFT starts from a learned potential's guess (PET-MAD or PET-OMat) where that lies near the starting structure, and from the starting structure too where the guess goes far. A few collinear magnetic orders are tried wherever a moment survives, and the relaxation keeps the starting symmetry unless such an order lowers it. All this is at 0 K, for perfectly ordered crystals, without zero-point energy, spin–orbit coupling, a Hubbard U or long-range dispersion forces. VASP gives the energies, forces and stresses, and our own optimiser moves the atoms and the cell, with the stress corrected for the finite cutoff. In our tests 14 of 17 magnets with up to four atoms gave a result, for 4 to 38 core-hours each, and most larger ones hadn't after three hours on 16 CPUs. Its stress missed its energy's slope by enough to move the volumes of elemental H, Mn and Fe by 4 to 5%, and its forces on Zr were noisy by up to 0.08 eV/Å. Two elements that it doesn't take here converged in it to energies that seem too low by over 0.1 eV per atom, and a compound could do the same.", "caveats": ["Spin–orbit coupling, which is left out, may narrow or close this gap. In our tests on 266 insulators with bismuth, pooled over methods from PBE and r²SCAN to hybrids and G₀W₀, it took 0.45 eV off the gap in the median, and up to 1.7.", "In our tests this functional took one or more elements, which it isn't run on, to energies that seem too low by over 0.1 eV per atom. A compound could do the same."]}, "structure": {"cell": {"a": 4.714, "c": 7.603}, "sites": [["Ca", "1a", 0, 0, 0], ["Mg", "2d", "1/3", "2/3", 0.3717], ["Bi", "2d", "1/3", "2/3", 0.76]], "relaxed_in": "OFR2", "starting_structure": "a measured one from the Crystallography Open Database", "before_relaxation": {"space_group": "P-3m1", "cell": {"a": 4.724, "c": 7.651}, "sites": [["Ca", "1a", 0, 0, 0], ["Mg", "2d", "1/3", "2/3", 0.3699], ["Bi", "2d", "1/3", "2/3", 0.7587]]}}, "values": {"volume_Å3_per_atom": 29.26, "density_g_per_cm3": 5.75, "formation_energy_eV_per_atom": -0.618, "band_gap_eV": 0.92, "least_direct_gap_eV": 0.94, "magnetic_order": "none"}, "measured": ["Measured at 173 K: a = 4.724 Å and c = 7.651 Å (May et al., Inorganic Chemistry, 2011; COD 4326718). The relaxed volume is 1.1% smaller. In the measured cell, the relaxed fractional coordinates put every atom within 0.02 Å of its measured place."], "notes_on_the_results": {"notes": ["Relaxed CaMg₂Bi₂: space group P-3m1, 5 atoms in the primitive cell, 29.26 Å³ per atom, 5.75 g/cm³", "Neighbours: Ca has 6 Bi at 3.28 Å [octahedron]. Mg has 4 Bi (3 at 2.90 and 1 at 2.95 Å) and 3 Mg at 3.35 Å. Bi has 4 Mg (3 at 2.90 and 1 at 2.95 Å) and 3 Ca at 3.28 Å. The shortest Ca–Mg distance is 3.92 Å.", "Formation energy: −0.618 eV per atom, from fcc Ca (space group Fm-3m), hcp Mg (space group P6_3/mmc) and rhombohedral Bi (space group R-3m).", "Magnetism: no moments survive from a start with parallel spins.", "Band gap (OFR2): 0.92 eV, indirect, from Γ to M. The least direct gap is 0.94 eV, at Γ. Spin–orbit coupling, which is left out, may narrow or close this gap. In our tests on 266 insulators with bismuth, pooled over methods from PBE and r²SCAN to hybrids and G₀W₀, it took 0.45 eV off the gap in the median, and up to 1.7."]}, "run_times": {"this_calculation": ["VASP, OFR2 single point, 2 runs (5 atoms): 98 s (36 k-points, spin-polarised, light settings) and 4.4 min (196 k-points) on 4 vCPUs.", "The learned potential PET-OMat, finite-difference Hessian to precondition DFT's relaxation (5 atoms): 11 s on 4 vCPUs (AMD EPYC).", "VASP, OFR2 relaxation (5 atoms, 75 k-points, 4 steps): 17 min on 16 vCPUs (AMD EPYC).", "VASP, OFR2 single point with band energies (5 atoms, 196 k-points, bands at 130 k-points): 3.6 min on 16 vCPUs (AMD EPYC).", "Together these used 6.0 vCPU-hours."]}}